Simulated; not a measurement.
{"formula": "Zn2B2O5", "space_group": "P-1", "property": "large polarons", "method": {"name": "r²SCAN, by Fröhlich's model and Feynman's solution of it, from the band masses, the Born charges and the vibrations at Γ", "program": "dft", "known_error": "In our tests on six simple semiconductors and halides, the electrons' coupling lay within 20% of the value that follows from measurements in five (listed by Devreese, arXiv:cond-mat/0004497) and was half of it in CuCl (whose measured phonon we took from memory), and holes, edges of d or f bands and compounds of Pb, Bi or Po weren't tested."}, "notes": ["Masses are in electron masses, at the polar phonons' energy from each band edge, and α is the Fröhlich coupling. The model leaves out short-range forces, which can trap a carrier whatever its α.", "Here k is in the reciprocal vectors of the cell that is given.", "The remaining notes are on the crystal's structure and ground state.", "The gap in r²SCAN is typically 20 to 30% too narrow, by our tests."], "caution": "Some of these results are doubtful; see the notes after them.", "structure": {"cell": {"a": 3.157, "b": 6.106, "c": 9.281, "alpha": 103.92, "beta": 90.57, "gamma": 92.78}, "sites": [["Zn", "2i", 0.2348, 0.3642, 0.0989], ["Zn", "2i", 0.2522, 0.7832, 0.6375], ["B", "2i", 0.3218, 0.3181, 0.6441], ["B", "2i", 0.3172, 0.8797, 0.1695], ["O", "2i", 0.1805, 0.0886, 0.1791], ["O", "2i", 0.2483, 0.275, 0.4961], ["O", "2i", 0.2621, 0.6946, 0.0534], ["O", "2i", 0.2757, 0.5235, 0.7395], ["O", "2i", 0.4657, 0.1392, 0.6996]], "relaxed_in": "r²SCAN", "starting_structure": "a guess, made by putting other elements into another crystal's structure, and relaxing or resizing it with learned potentials"}, "values": {"electron_frohlich_coupling": 2.41, "electron_polaron_binding_meV": 143, "electron_polaron_mass_m_e": 0.71, "hole_frohlich_coupling": null, "hole_polaron_binding_meV": null, "hole_polaron_mass_m_e": null, "mean_longitudinal_polar_phonon_meV": 57}, "ground_state": {"method": "r²SCAN", "program": "dft", "energy_above_hull_meV_per_atom": 53, "magnetic_order": "none"}, "notes_on_the_results": {"notes": ["ε∞ is 3.23 and ε₀ is 11.3, and 1/ε∞ − 1/ε₀, as a mean over directions, is 0.219. The longitudinal polar modes that screen most lie between 20 and 185 meV. One mean stands for them only roughly.", "Electrons, at Γ: the conductivity mass is 0.44, and α uses ⟨√m⟩² = 0.44. Summed over the polar modes, α is 2.41, and with a mean phonon of 57 meV the length √(ħ/2mω) is 12.3 Å. The polaron is bound by 143 meV, and its mass is 0.71.", "Holes, at a point near k = (0.12, 0.14, −0.26): the conductivity mass is 6.1, and α uses ⟨√m⟩² = 7.6. Summed over the polar modes, α is 10.34, and with a mean phonon of 56 meV the length √(ħ/2mω) is 3.0 Å. The polaron is bound by 794 meV, and its mass is 1400. With the band's anisotropy, the coupling is taken to add to the polaron's mass as α = 11.42 would in a round band. By direction and band, the masses run from about 3.9 to 17 or more, so one mass stands for them only roughly. The polaron's binding and mass are unsure, since so strongly coupled a carrier may well trap itself and hop, which a large polaron's model doesn't describe. None of these numbers for the holes counts as a value, since in r²SCAN another valley at a point near k = (−0.29, 0.08, 0.32), or a flat stretch of the band, lies within 0.05 eV of their edge, and the model leaves that out."]}, "run_times": {"this_property": ["r²SCAN DFPT Γ-point phonons, permittivity and Born charges with their ground state (18 atoms, 60 k-points, further k-points of its own for the field's response): 78 s on 16 vCPUs (Intel Xeon).", "r²SCAN single point with band energies, 3 runs (18 atoms, 60 k-points): from 11 s (bands at 45 k-points) to 17 s (bands at 393 k-points) on 16 vCPUs (Intel Xeon), summing to 42 s.", "r²SCAN single point with band energies, 2 runs (18 atoms, 60 k-points): 14 s (bands at 1 k-point) and 37 s (bands at 30 k-points) on 4 vCPUs (Intel Xeon).", "Together these used 35 vCPU-minutes."]}}